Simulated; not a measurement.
{"formula": "Co2AlSi", "space_group": "P4/mmm", "property": "optical response and colour of a metal", "method": {"name": "r²SCAN", "program": "dft", "known_error": "In our tests on 21 metals, its reflectance near 633 nm missed the measured one by 4 percentage points in the median, but by 19 to 28 in copper, TiN and AuAl₂, and in an earlier test by 38 in VN."}, "notes": ["The spectrum is that of independent particles, without local fields or spin–orbit coupling. The free electrons' damping isn't calculated, but taken as 0.1 eV. The transitions between bands are smeared by 0.1 eV, and their lifetimes, which would smooth peaks and dips, are left out.", "A reflectance is a flat surface's at normal incidence, and the colour is that of its mirror reflection in daylight. They and ε are means over polarisations. The film is free-standing and has that mean ε, and the sunlight is AM1.5G. The sphere is far smaller than the wavelength, and a value for a range is a mean over photon energy. The dip is the lowest clear local minimum from 390 to 750 nm, and its place is only rough.", "These are the figures of the magnetic order that is given, and can change much with that order. The plasma energy and colour can be far off if the moments are false.", "The lowest plasmon is taken as the first energy at which ε₁ rises through zero with an ε₂ under 2, or under 5 if that zero is sharp. The strongest peak of energy loss can lie far higher. Over 8 eV ε₁ often grazes zero, so the plasmon can be many eV wide, and another zero could have counted. Its energy hasn't been tested against measurement.", "The remaining notes are on the crystal's structure and ground state.", "r²SCAN puts the magnetic metals Cr, Fe and Co too low in energy beside many of their compounds, so one that has been made can seem unstable, most of all where that element is among its competing phases.", "r²SCAN can give a metal moments that are too large, or that the real one lacks, and can choose the wrong order."], "structure": {"cell": {"a": 3.93, "c": 2.801}, "sites": [["Co", "2e", 0, 0.5, 0.5], ["Al", "1a", 0, 0, 0], ["Si", "1c", 0.5, 0.5, 0]], "relaxed_in": "r²SCAN", "starting_structure": "a calculated one from the Alexandria database"}, "values": {"unscreened_plasma_energy_of_free_electrons_eV": 5.54, "least_unscreened_plasma_energy_over_polarisations_eV": 5.44, "polarisation_of_plasmon_and_onset": "none, as they are those of the mean ε", "lowest_plasmon_eV": 21.85, "interband_onset_eV": null, "reflectance_percent": {"450 nm": 44, "550 nm": 39, "633 nm": 35, "650 nm": 34}, "permittivity_at_633_nm": {"ε1": 7.4, "ε2": 9.1}, "dip_in_reflectance": {"wavelength_nm": 720, "reflectance_percent": 32}, "interband_ε2": {"0.5 eV": 13, "0.75 eV": 6.7, "1 eV": 5.5, "1.25 eV": 6.4, "1.5 eV": 6.9, "2 eV": 9.0, "3 eV": 14, "5 eV": 7.0}, "colour_CIELAB": {"L*": 69, "a*": -2, "b*": -6, "C*": 7}, "sunlight_absorbed_by_an_opaque_piece_percent": 50, "daylight_through_a_10_nm_film_percent": 35, "width_of_hyperbolic_range_eV": 0.0, "absorption_of_a_small_sphere_in_water_um2_per_um3": {"400 to 700 nm": 13, "700 to 1350 nm": 12}, "mean_interband_ε2_from_800_to_2500_nm": 7.0}, "ground_state": {"method": "r²SCAN", "program": "dft", "energy_above_hull_meV_per_atom": 9, "magnetic_order": "ferromagnetic"}, "notes_on_the_results": {"notes": ["The free electrons' plasma energy is 5.54 eV (5.4 across c and 5.7 along c). The mean ε₁ first rises through zero at 1.45 eV, but with an ε₂ of 7.8 that is too damped to count as a plasmon. The lowest zero that is sharp, or has little loss, is the plasmon at 21.85 eV.", "Up to 8 eV, the mean ε₂ of the transitions between bands has local peaks of 15 at 2.6 eV and 14 at 7.0 eV. It is already over 1 at 0.3 eV, the lowest energy that is looked at, so no onset is given. A clear window, in which it stays under 1 just above the plasmon, is looked for only where the plasmon lies under 5 eV.", "Between 0.5 and 5 eV, a small sphere of it in water absorbs with its most prominent peak at 3.92 eV, where its cross-section for each volume is 34 μm² per μm³ and ε is 2.1 + 7.1i for the polarisation that absorbs most. The sphere's plasmon needs ε₁ near −3.5 and a small ε₂.", "From 7.03 eV to 7.35 eV, ε₁ is negative for one polarisation and positive for another. But to count as hyperbolic it has to be larger in size than ε₂ in both, and no such range is 0.05 eV wide. Within that stretch it comes nearest at 7.23 eV, where ε is 0.88 + 13i across c and −0.88 + 14i along c.", "The remaining notes are on the crystal's structure and ground state.", "The crystal lies 9 meV per atom above another structure of this formula, one built by analogy with a form of Fe₂AlSi, in space group Fm-3m."]}, "run_times": {"this_property": ["r²SCAN single point with independent-particle optics (4 atoms, 4,608 k-points, 2,304-point k-mesh for the optics, 48 bands, k·p interpolation between the k-points, spin-polarised): 90 s on 4 vCPUs (AMD EPYC)."]}}